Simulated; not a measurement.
{"material": "amorphous Co₈₆B₇Zr₇", "nominal_atomic_percent": {"B": 7.0, "Co": 86.0, "Zr": 7.0}, "how_its_cells_were_made": "The learned potential PET-OMat-S 1.0 cooled 4 melts of about 100 atoms (starting temperature 2500 to 2600 K) at 67 to 73 K/ps, with its pressure corrected to DFT's, to 45% of their starting temperature, and then to 300 K in a few ps. VASP, in r²SCAN at one k-point, with collinear spin from a ferromagnetic start, then relaxed each glass's atoms and volume at 0 K. So fast a quench leaves more disorder than a real glass has, and the composition may really crystallise or unmix.", "cell": "Number 1 of 4. One cell's values scatter about the glass's.", "atoms_in_the_cell": {"B": 7, "Co": 85, "Zr": 7}, "structure": {"method": "A learned potential's quench, relaxed in r²SCAN by VASP.", "cubic_cell_side_angstrom": 10.376, "positions_angstrom": {"B": [[10.09, 2.64, 3.14], [5.42, 4.16, 0.64], [5.66, 3.33, 7.91], [5.17, 0.77, 10.0], [7.12, 8.2, 6.91], [1.04, 7.44, 9.7], [2.54, 1.64, 1.89]], "Co": [[0.94, 4.89, 6.93], [1.65, 5.37, 9.25], [0.16, 6.71, 3.03], [9.44, 1.52, 8.98], [0.04, 9.18, 2.57], [8.82, 7.76, 4.07], [4.08, 6.64, 4.02], [9.61, 8.11, 0.38], [0.01, 9.23, 8.61], [6.44, 2.55, 1.33], [1.83, 6.12, 4.77], [2.22, 9.75, 7.05], [6.94, 8.09, 0.44], [4.4, 9.27, 0.25], [2.21, 8.1, 3.39], [3.8, 3.17, 1.63], [9.18, 8.35, 6.57], [1.42, 0.99, 8.64], [5.88, 1.43, 7.56], [1.9, 10.28, 4.57], [6.14, 7.09, 8.41], [8.17, 8.09, 8.72], [0.08, 0.22, 6.71], [7.76, 3.34, 8.1], [9.65, 4.32, 2.07], [6.51, 10.34, 0.93], [5.61, 2.72, 3.57], [9.05, 4.16, 6.07], [8.08, 5.72, 7.65], [8.61, 1.84, 6.48], [0.16, 4.51, 4.26], [6.83, 0.76, 3.09], [3.93, 0.4, 8.31], [7.87, 10.22, 7.33], [3.33, 1.72, 3.81], [8.34, 5.39, 3.87], [7.15, 1.54, 9.56], [4.51, 2.93, 5.81], [5.52, 9.47, 6.69], [1.49, 8.03, 1.14], [7.17, 4.72, 1.87], [3.04, 1.13, 10.36], [8.46, 9.97, 9.95], [2.19, 1.56, 6.3], [5.31, 7.23, 5.97], [3.35, 8.42, 5.51], [4.14, 0.57, 5.76], [7.47, 6.54, 5.64], [0.32, 2.66, 7.39], [4.07, 5.97, 8.22], [3.65, 5.36, 6.04], [0.22, 2.2, 5.03], [3.14, 7.15, 10.04], [7.87, 9.08, 2.38], [8.14, 2.95, 3.9], [6.42, 7.07, 3.16], [6.17, 9.59, 8.97], [3.66, 4.76, 10.24], [8.44, 6.72, 1.88], [8.03, 6.04, 10.03], [3.67, 4.19, 3.88], [4.94, 2.67, 9.69], [2.09, 3.61, 5.4], [6.84, 3.26, 5.87], [0.63, 8.43, 5.07], [3.97, 7.61, 1.88], [1.64, 3.21, 3.01], [9.93, 6.33, 5.67], [4.91, 5.29, 2.25], [5.86, 5.06, 6.92], [9.84, 4.34, 8.76], [0.85, 0.99, 2.75], [4.13, 8.36, 8.22], [0.55, 0.02, 0.41], [2.6, 9.94, 1.87], [8.39, 3.66, 0.07], [7.07, 8.94, 4.96], [6.19, 4.75, 9.27], [4.64, 1.0, 1.78], [10.29, 5.82, 0.44], [10.0, 6.7, 8.51], [2.25, 9.27, 9.51], [6.52, 0.99, 5.34], [5.37, 6.47, 0.31], [5.91, 5.02, 4.49]], "Zr": [[9.13, 0.13, 4.47], [8.86, 1.38, 1.48], [1.01, 2.99, 0.26], [3.07, 3.3, 8.07], [4.86, 9.46, 3.59], [1.79, 7.27, 7.3], [2.21, 5.52, 1.95]]}}, "density": {"method": "The volume that VASP's r²SCAN gave after the learned potential's quench.", "known_error": "Against 31 measured amorphous metals it was 3% high on average, and its root-mean-square error in a change was 9%.", "g_per_cm3": 8.51}}